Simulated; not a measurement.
{"formula": "BaVTeO6", "space_group": "P-31c", "property": "magnetic ground state among collinear orders", "method": {"name": "r²SCAN", "program": "dft", "known_error": "On insulators without a U in our tests, it told rightly whether a magnet has a net moment or is an antiferromagnet in 124 of 135, missed measured ordered moments by 0.4 μB on average, and gave an order to 9 of 22 that really have none. Its competing phases and elements may have used one too. Put on one zero, their energies agreed within 0.13 meV per atom in nine of ten, but about one magnetic run in fifty ended in another state."}, "notes": ["The moments are spins alone, and a site's is that within a sphere whose radius is about 0.4 of its atom's shortest bond.", "The values with spin–orbit coupling rest on a further run, with no atom moved and the spins started along c. All the others leave it out.", "The nearest spins form triangles, whose three spins can't all be opposed. So a non-collinear order, which this search leaves out, may be lower."], "caution": "Some of these results are doubtful; see the notes after them.", "values": {"magnetic_order": "antiferromagnetic", "kind_of_order_is_decided_in_this_method": true, "net_moment_μB_per_formula_unit": 0.0, "site_moments_μB": {"V": [0.77, -0.77]}, "with_spin_orbit": {"sizes_of_spin_moments_μB": {"V": 0.77}}, "without_it_on_the_same_k_points": {"sizes_of_spin_moments_μB": {"V": 0.77}}, "list_of_orders": [{"order": "the ground state's order (spins opposed in 2/3 of the V–V pairs at 5.20 Å and 1/3 at 6.46 Å)", "energy_meV_per_magnetic_atom": -9.5}, {"order": "spins opposed in 2/3 of the V–V pairs at 5.20 Å and half at 6.46 Å", "energy_meV_per_magnetic_atom": -9.4}, {"order": "spins opposed in 2/3 of the V–V pairs at 5.20 Å and 2/3 at 6.46 Å", "energy_meV_per_magnetic_atom": -9.4}, {"order": "parallel spins", "energy_meV_per_magnetic_atom": 0}]}, "structure": {"cell": {"a": 5.203, "c": 11.444}, "sites": [["Ba", "2b", 0, 0, 0], ["V", "2c", "1/3", "2/3", 0.25], ["Te", "2d", "2/3", "1/3", 0.25], ["O", "12i", -0.0002, 0.3983, 0.654]], "relaxed_in": "r²SCAN", "starting_structure": "a calculated one from the Alexandria database"}, "ground_state": {"method": "r²SCAN", "program": "dft", "energy_above_hull_meV_per_atom": 55}, "notes_on_the_results": {"notes": ["By their coarse meshes of k-points, the list's energies can be several meV off.", "Spins are opposed in 2/3 of the V–V pairs at 5.20 Å and in 1/3 at 6.46 Å. The spins form (100) layers 1.5 to 3.0 Å apart, two up and two down.", "This is the lowest state found from seven collinear starts. The list's distances and energies, per V, are from rougher runs with fewer k-points, on the structure relaxed from parallel spins. With the two compared states relaxed and with the full k-points, this state lies 9.8 meV per V below parallel spins. The list leaves out further states, from +0.1 up.", "Without a U, the gap in r²SCAN of a compound with moments on an open d shell can be several times too narrow."]}}